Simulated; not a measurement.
{"formula": "BaPdRuO6", "space_group": "P312", "property": "band gap", "method": {"name": "HSE06, without phonons or spin–orbit coupling", "program": "dft", "known_error": "In our one test on a magnet of a 4d or 5d metal HSE06's gap was about 2 eV wider than the measured one, and in 44 magnetic insulators of 3d metals it missed by 0.7 eV on average."}, "notes": ["The least direct gap is taken within one spin.", "The remaining notes are on the crystal's structure and ground state.", "Without a U, r²SCAN can turn an insulating oxide or halide with moments into a metal.", "r²SCAN can give a metal moments that are too large, or that the real one lacks, and can choose the wrong order."], "caution": "Some of these results are doubtful; see the notes after them.", "structure": {"cell": {"a": 5.226, "c": 5.678}, "sites": [["Ba", "1a", 0, 0, 0], ["Pd", "1d", "1/3", "2/3", 0.5], ["Ru", "1f", "2/3", "1/3", 0.5], ["O", "6l", 0.3882, 0.0092, 0.6896]], "relaxed_in": "r²SCAN", "starting_structure": "a calculated one from the Alexandria database"}, "values": {"band_gap_eV": 0.78, "gap_type": "indirect", "valence_top_at": "M", "conduction_bottom_at": "Γ", "least_direct_gap_eV": 0.86, "least_direct_gap_at": "M"}, "ground_state": {"method": "r²SCAN", "program": "dft", "energy_above_hull_meV_per_atom": 43, "band_gap_eV": 0.0, "magnetic_order": "ferromagnetic"}, "notes_on_the_results": {"notes": ["Both edges belong to the majority spin.", "HSE06 can hold up moments and open a false gap in a compound of a 4d or 5d metal that is really a metal, as many ruthenates and molybdates are.", "The structure was relaxed as a metal's, since r²SCAN leaves it no gap.", "The remaining notes are on the crystal's structure and ground state.", "A distortion to a lower symmetry strains the crystal by up to 1.0% and shifts atoms by up to 0.03 Å, which is averaged out in the structure that is given.", "The ground state leaves out spin–orbit coupling, which is strong on Ru, and can change or remove the moments, and with them the order and any gap."]}, "run_times": {"this_property": ["HSE06 single point with band energies, 2 runs (9 atoms, 5×5×5 k-mesh, spin-polarised): 96 s (bands at 13 k-points) and 1.7 min (bands at 5 k-points) on 16 vCPUs (AMD EPYC).", "PBEsol+U single point, 6 runs (9 atoms, 3×3×3 k-mesh, spin-polarised): 9 to 11 s each on 4 vCPUs (AMD EPYC), summing to 60 s.", "PBEsol+U search for the lowest filling of the orbitals (9 atoms, 3×3×3 k-mesh, spin-polarised, light settings): 30 s on 4 vCPUs (AMD EPYC).", "HSE06 single point with band energies (9 atoms, 5×5×5 k-mesh, bands at 13 k-points, spin-polarised): 5.5 min on 16 vCPUs (AMD EPYC).", "Together these used 2.4 vCPU-hours."]}}